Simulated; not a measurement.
{"formula": "TiNbSe4", "space_group": "C2/m", "property": "plasma frequency and Fermi velocity", "method": {"name": "r²SCAN+rVV10", "program": "The DFT code and BoltzTraP2 26.3.1", "known_error": "In our tests on 28 metals, its plasma frequencies missed the measured ones by 13% in the median and were mostly too high, most of all in the magnets Fe and FeSn, at 1.7 and 2.6 times the measured."}, "notes": ["BoltzTraP2 interpolated the bands from 414 irreducible k-points. The sums over the Fermi surface are at 300 K, without spin–orbit coupling. The plasma frequency is Drude's, unscreened. All electrons are taken to have one mean free path λ, which isn't calculated. Correlations that make electrons heavier are left out."], "values": {"plasma_frequency_eV": 3.39, "rms_fermi_velocity_1e5_m_per_s": 4.83, "resistivity_times_mean_free_path_1e-16_ohm_m2": 21.2, "lowest_plasma_frequency_eV": 1.32, "highest_plasma_frequency_eV": 4.22, "resistivity_times_mean_free_path_along_best_axis_1e-16_ohm_m2": 13.8, "resistivity_times_mean_free_path_along_worst_axis_1e-16_ohm_m2": 131}, "structure": {"cell": {"a": 13.8, "b": 3.51, "c": 6.097, "beta": 116.4}, "sites": [["Ti", "2a", 0, 0, 0], ["Nb", "2d", 0, 0.5, 0.5], ["Se", "4i", 0.1296, 0, 0.4584], ["Se", "4i", 0.3729, 0, 0.0352]], "relaxed_in": "r²SCAN+rVV10", "starting_structure": "a calculated one from the Alexandria database"}, "ground_state": {"method": "r²SCAN+rVV10", "program": "dft", "energy_above_hull_meV_per_atom": 28, "magnetic_order": "none"}, "notes_on_the_results": {"notes": ["The plasma frequency is 4.22 eV along b, 3.85 along c and 1.32 normal to the bc plane, with a root mean square of 3.39. On their own k-mesh, these sums have 0.41 states per eV and atom at the Fermi level.", "The resistivity times λ is 13.8 × 10⁻¹⁶ Ω m² along b, 16.3 along c and 131 normal to the bc plane, with a harmonic mean of 21.2."]}, "run_times": {"this_property": ["r²SCAN+rVV10 single point with band energies, 3 runs (6 atoms, 384 k-points): from 9 s (bands at 176 k-points) to 15 s (bands at 414 k-points) on 16 vCPUs (AMD EPYC), summing to 37 s.", "BoltzTraP2, band interpolation and Boltzmann transport, 2 runs (6 atoms, 6 bands): 4 s (176 irreducible k-points) and 5 s (414 irreducible k-points) on 4 vCPUs (AMD EPYC).", "Together these used 10 vCPU-minutes."]}}